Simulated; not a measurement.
{"formula": "Ba8AuBi5", "space_group": "I-4", "property": "refractive index and optical absorption", "method": {"name": "r²SCAN+rVV10 by independent particles, moved to HSE06's gap, without excitons, local fields, phonons or spin–orbit coupling", "program": "dft", "known_error": "In our test on PbTe, whose gap spin–orbit coupling nearly closes, this method falsely made it a solar cell of 28% efficiency."}, "notes": ["If p, d or f levels of Au and Bi form a band edge, spin–orbit coupling mixes them, which can brighten a weak or forbidden transition, though not one that parity forbids.", "The onsets share the error of HSE06's gap. In our tests on 56 compounds of Tl, Pb or Bi, HSE06 without spin–orbit coupling missed the measured gap by 0.5 eV on average, and was usually too wide.", "Coordinates of k are in the reciprocal axes of the conventional cell.", "The remaining notes are on the crystal's structure and ground state.", "The ground state's two gaps alone don't show whether spin–orbit coupling has inverted the bands.", "Without spin–orbit coupling, the gap in r²SCAN+rVV10 of a compound of Pb, Bi or Po can be far wider than the real one, as it is in PbTe and Bi₂Te₃.", "With spin–orbit coupling a gap in r²SCAN+rVV10 is usually too narrow, unless the bands are inverted, so it needn't be nearer the real one than the gap without."], "caution": "Some of these results are doubtful; see the notes after them.", "values": {"refractive_index_at_long_wavelengths": 3.4, "electronic_permittivity": 11.6, "refractive_index_at_589_nm": 4.01, "refractive_index_at_589_nm_by_polarisation": {"across c": 4.05, "along c": 3.92}, "birefringence_at_long_wavelengths": 0.23, "birefringence_at_589_nm": 0.131, "abbe_number": null, "onset_of_direct_absorption_at_1_per_μm_eV": 1.17, "onset_above_band_gap_eV": 0.15, "onset_of_direct_absorption_at_10_per_μm_eV": 1.37, "direct_absorption_at_589_nm_per_μm": 30, "efficiency_of_an_ideal_solar_cell_0.5_μm_thick_by_direct_absorption_percent": 27.8}, "structure": {"cell": {"a": 10.54, "c": 10.526}, "sites": [["Ba", "8g", 0.074, 0.181, 0.3108], ["Ba", "8g", 0.074, 0.3264, 0.9501], ["Au", "2a", 0, 0, 0], ["Bi", "2c", 0, 0.5, 0.25], ["Bi", "8g", 0.1281, 0.2514, 0.6291]], "relaxed_in": "r²SCAN+rVV10", "starting_structure": "a calculated one from the Alexandria database"}, "ground_state": {"method": "r²SCAN+rVV10", "program": "dft", "energy_above_hull_meV_per_atom": 11, "magnetic_order": "none"}, "notes_on_the_results": {"notes": ["Spin–orbit coupling takes much of HSE06's least direct gap, so this spectrum, which lacks it, may be far from the real one.", "Every transition is moved up by 0.25 eV, which makes the least direct gap 1.17 eV, as in HSE06. The band gap in HSE06 is 1.02 eV, and without phonons nothing is absorbed between the two.", "The transition across r²SCAN+rVV10's least direct gap, at a point near k = (0.21, 0.38, 0.5), is weak: its Kane energy 2|p|²/m is 0.39 eV, as a mean over polarisations (0.00 across c and 1.1 along c). The first transition at that point whose mean Kane energy is 1 eV or more lies 1.69 eV higher.", "The polarisations' onsets lie close together: their spread, from where one reaches 1 per μm to where all do, is 0.01 eV.", "Up to 8 eV, the mean ε₂, smoothed by 0.1 eV, has peaks of 10 at 1.7 eV, 14 at 2.3 eV and 10 at 4.6 eV.", "Light of 589 nm lies above the direct gap, so the index there is the real part of a complex one, which we haven't tested and which can change fast with the wavelength. The mean index doesn't rise from 656 nm to 486, where it is 3.45 and 2.86, so it has no Abbe number.", "Sunlight (AM1.5G) offers 47.3 mA/cm² above the band gap of 1.02 eV, of which a film 500 nm thick on a mirror, with no reflection at its front, absorbs 41.7 by direct transitions. With only the radiative loss of a perfect absorber with that gap, a film's efficiency would be 27.8%.", "Spin–orbit coupling, which is left out, narrows the least direct gap by 0.51 eV, and may move the onsets by as much. A solar cell's efficiency could be far from this one.", "Spin–orbit coupling may invert these bands, which would make this spectrum's edge false."]}, "run_times": {"this_property": ["HSE06 single point with band energies (14 atoms, 3×3×3 k-mesh, bands at 6 k-points): 51 s on 16 vCPUs (AMD EPYC).", "r²SCAN+rVV10 single point with independent-particle optics (14 atoms, 4×4×4 k-mesh, 224 bands, k·p interpolation between the k-points): 2.5 min on 4 vCPUs (AMD EPYC).", "r²SCAN+rVV10 single point with independent-particle optics (14 atoms, 4×4×4 k-mesh, 1 k-point for the optics, 66 empty bands): 97 s on 4 vCPUs (AMD EPYC).", "Together these used 30 vCPU-minutes."]}}